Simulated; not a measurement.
{"material": "amorphous Sb₅₃Se₃₀S₁₁Te₆", "family": "selector and phase-change alloys", "design": {"base": "Sb", "second": "Te", "second_percent": 6, "third": "S", "third_percent": 11, "fourth": "Se", "fourth_percent": 30}, "nominal_atomic_percent": {"S": 11.0, "Sb": 53.0, "Se": 30.0, "Te": 6.0}, "method": "One cell of this glass, which learned potentials quenched from the melt and DFT then relaxed. One cell's values scatter about the glass's. The melts were cooled under a load, which was chosen to bring six trial glasses near their measured densities. So fast a quench leaves more disorder than a real glass has, and the composition may really crystallise or unmix. The cells were relaxed in r²SCAN+rVV10 at one k-point, without spin, first by VASP and then more tightly by our DFT code, which moved this cell's atoms by up to 0.10 Å. The density, the neighbours, the spectrum and HSE06's levels are our DFT code's, of the cells as it left them. The moduli, the formation energy and any dielectric constant are VASP's, of the cells as VASP had left them. A cell counts as relaxed if no force is over 0.15 eV/Å. A learned potential proposes how the ions follow a strain or a field, and directions in which it slides are pinned. That can leave one cell's modulus a fifth too high. The moduli are Voigt's averages, an upper bound. Neighbours are counted within 0.4 Å of the sum of their covalent radii but not across four-membered rings, and their means are over the atoms. The mean bond length averages each kind of bond's median. The formation energy is from the elements' crystals and molecules, whose runs had their own cutoff and k-meshes, with no correction. The electrons' responses are plain r²SCAN's. The spectrum is our DFT code's, of independent electrons on a 2×2×2 mesh, with the empty bands raised by HSE06's shift. Tauc's line is fitted where α is 100,000 to 400,000 per cm. The index is at 1550 nm, from that spectrum alone. The index leaves out the defects' absorption, below the Tauc gap or under 0.25 eV in r²SCAN. From that cut up to the foot of the range of Tauc's fit, or to 0.2 eV above the cut if that is higher, ε₂ is capped by a curve of Tauc's form, (1 − cut/E)², which is scaled to meet the spectrum there, so that ε₂ falls to zero with no step. That shape is a choice. The cut, and the share of ε₂ that the cap keeps, are the whole glass's. A nearly gapless cell's index can be a fifth from the others'. In plain r²SCAN this cell's gap is 0.48 eV at Γ, but 0.35 eV on the spectrum's mesh, so a gap at Γ overstates its band gap.", "check_against_measurements": {"summary": "Against measurements on chalcogenide films and glasses, this method's mean error, and its root-mean-square error in a change, were: density 3% low and 4% (32 cases, and 1 with no value); Young's modulus 14% low and 20% (32 cases); index 7% high and 11% (18 cases); dielectric constant κ 4% high and 24% (8 cases, and 2 with no value); Tauc gap 22% low and 29% (27 cases). Over amorphous materials of all sorts, they were 1% high and 2% for 50 bond lengths, and 1% high and 13% for 53 coordination numbers. Between like materials the Tauc gap did no better than predicting no change. There were too few cases to judge dielectric constant κ. No formation energy or thermal conductivity was compared. The check didn't have the cap on the spectrum, or our DFT code's relaxation, spectra and levels, so the errors with those are untested.", "properties": {"density": {"bar": "met", "least_change_taken_as_resolved": "10%"}, "Young's modulus": {"bar": "missed, with an error in a change of 20%, against a bar of 13% and 44% for predicting no change", "least_change_taken_as_resolved": "22%"}, "refractive index": {"bar": "missed, with an error in a change of 11%, against a bar of 3.5% and 22% for predicting no change", "least_change_taken_as_resolved": "13%"}, "mean bond length": {"bar": "missed, with an error in a change of 2.7% among films, against a bar of 2% and 22% for predicting no change", "least_change_taken_as_resolved": "4%"}, "mean coordination number": {"bar": "missed, with an error in a change of 13% (15% among films), against a bar of 10% and 69% for predicting no change", "least_change_taken_as_resolved": "17%"}}, "failed": {"Tauc gap, between like materials": "an error in a change of 29%, against a bar of 9% and 24% for predicting no change"}}, "atoms_in_the_cell": {"S": 11, "Sb": 52, "Se": 29, "Te": 6}, "density_g_per_cm3": 5.374, "youngs_modulus_gpa": null, "mean_coordination": 2.735, "mean_bond_length_angstrom": 2.724, "formation_energy_ev_per_atom": -0.085, "refractive_index": 4.312, "tauc_gap_ev": 0.661, "bulk_modulus_gpa": null, "shear_modulus_gpa": null, "electronic_dielectric_constant": 17.923, "hse06_gap_between_levels_at_gamma_ev": 0.677, "failures": [], "structure_from_the_learned_potential": {"cubic_cell_side_angstrom": 14.28, "positions_angstrom": {"S": [[6.013, 2.416, 2.786], [10.717, 12.475, 10.99], [8.434, 12.721, 7.834], [10.308, 9.832, 13.401], [5.784, 4.344, 14.266], [5.413, 13.474, 1.789], [13.211, 3.134, 9.819], [0.503, 12.458, 11.939], [11.434, 2.605, 2.884], [10.55, 1.259, 9.261], [12.921, 11.707, 1.05]], "Sb": [[10.992, 13.314, 1.469], [9.929, 11.197, 9.021], [12.685, 11.015, 12.955], [9.38, 1.163, 12.514], [8.788, 3.806, 9.425], [7.115, 2.514, 11.402], [10.418, 8.414, 11.043], [0.718, 3.588, 7.956], [0.314, 3.932, 11.727], [11.712, 5.33, 8.748], [2.881, 12.312, 10.312], [10.848, 3.78, 6.353], [9.018, 11.898, 4.302], [7.98, 5.522, 7.035], [9.965, 0.246, 7.073], [8.215, 1.832, 3.758], [0.697, 7.588, 9.661], [9.87, 8.661, 1.219], [12.884, 6.763, 11.551], [13.687, 7.143, 1.681], [13.833, 6.568, 7.197], [4.633, 13.667, 12.206], [5.361, 9.565, 8.446], [0.931, 0.029, 13.449], [4.503, 3.923, 8.005], [3.119, 3.328, 3.832], [14.151, 8.562, 13.488], [4.559, 4.466, 11.991], [6.675, 3.243, 5.825], [5.241, 11.6, 0.144], [3.037, 14.052, 2.359], [4.563, 8.642, 4.813], [5.814, 7.039, 11.07], [2.813, 8.885, 13.737], [12.804, 3.241, 13.952], [8.538, 6.174, 11.354], [1.366, 10.573, 3.222], [6.456, 7.287, 1.179], [1.505, 0.841, 8.641], [11.517, 5.041, 3.826], [12.168, 9.325, 2.898], [1.889, 11.008, 7.042], [12.363, 13.967, 9.855], [13.474, 1.696, 3.805], [7.529, 12.58, 12.054], [6.452, 0.015, 9.998], [4.09, 5.652, 1.528], [12.141, 8.931, 7.089], [8.053, 7.14, 4.51], [3.77, 0.735, 4.979], [9.007, 4.988, 13.981], [5.783, 1.679, 0.45]], "Se": [[11.344, 13.135, 4.054], [0.569, 3.872, 3.435], [2.668, 11.346, 0.468], [7.64, 1.817, 7.757], [3.029, 8.606, 7.384], [10.719, 3.625, 12.372], [7.731, 10.476, 10.522], [3.054, 2.033, 1.06], [2.587, 4.787, 9.642], [3.41, 11.3, 4.651], [12.864, 2.104, 6.369], [5.946, 8.57, 13.29], [4.708, 12.104, 8.28], [8.612, 1.294, 0.666], [11.057, 7.77, 4.738], [5.84, 6.5, 8.066], [11.077, 6.453, 0.27], [2.8, 4.63, 6.178], [5.64, 6.075, 4.25], [14.22, 10.293, 5.429], [10.117, 7.572, 8.334], [1.916, 1.73, 11.716], [12.094, 12.752, 7.559], [8.968, 5.027, 3.21], [8.957, 11.632, 1.686], [12.679, 0.739, 13.27], [7.353, 13.805, 4.751], [6.574, 9.721, 6.101], [4.001, 1.269, 8.403]], "Te": [[1.993, 7.78, 2.903], [6.108, 9.718, 2.555], [2.408, 5.734, 13.427], [13.828, 10.151, 9.316], [3.219, 9.586, 11.018], [1.261, 14.152, 5.903]]}}, "structure_relaxed_by_dft": {"cubic_cell_side_angstrom": 14.438, "positions_angstrom": {"S": [[6.008, 2.682, 2.845], [10.676, 12.461, 10.909], [8.431, 12.902, 7.802], [10.406, 9.917, 13.504], [5.962, 4.332, 14.189], [5.373, 13.766, 2.195], [13.321, 2.794, 10.617], [0.643, 12.755, 12.167], [11.379, 2.519, 2.771], [10.719, 1.188, 9.241], [13.07, 11.631, 0.983]], "Sb": [[11.152, 13.253, 1.35], [9.927, 11.298, 8.857], [12.716, 10.897, 13.098], [9.541, 0.963, 13.042], [8.854, 3.757, 9.657], [7.372, 2.299, 11.636], [10.674, 8.3, 10.952], [0.236, 3.416, 8.548], [0.341, 3.851, 12.236], [12.178, 5.379, 8.328], [2.717, 12.486, 10.617], [10.94, 3.848, 6.198], [9.163, 12.152, 4.306], [8.22, 5.399, 7.197], [9.946, 0.286, 7.047], [8.228, 2.311, 3.891], [0.587, 7.745, 9.586], [10.092, 8.707, 1.177], [13.116, 6.74, 11.613], [13.954, 7.3, 1.613], [14.077, 7.006, 6.918], [4.818, 13.62, 12.348], [5.275, 9.885, 8.521], [1.4, 0.039, 13.731], [3.903, 4.41, 7.95], [2.843, 3.529, 3.794], [14.401, 8.578, 13.484], [4.897, 4.227, 11.927], [6.561, 3.336, 6.089], [5.681, 11.74, 0.568], [2.963, 14.264, 2.626], [4.523, 8.747, 4.944], [6.073, 6.824, 10.994], [3.217, 9.078, 13.779], [13.077, 3.336, 0.238], [8.805, 6.068, 11.478], [1.414, 10.699, 3.181], [6.622, 7.615, 0.976], [1.718, 0.915, 8.913], [11.466, 5.168, 3.667], [12.333, 9.363, 2.913], [2.022, 11.366, 6.947], [12.379, 13.907, 9.765], [13.407, 1.589, 3.699], [7.537, 12.498, 11.936], [6.459, 0.011, 10.116], [4.333, 5.721, 1.184], [12.29, 9.214, 7.072], [7.922, 7.175, 4.783], [3.71, 1.053, 5.091], [9.179, 4.986, 14.166], [5.823, 1.489, 0.707]], "Se": [[11.556, 13.255, 3.908], [0.321, 3.792, 3.101], [3.119, 11.503, 0.491], [7.708, 1.779, 7.829], [3.005, 8.806, 7.331], [10.908, 3.295, 12.96], [7.711, 10.483, 10.314], [3.037, 2.086, 1.29], [2.109, 4.821, 9.88], [3.43, 11.549, 4.625], [12.942, 2.065, 6.221], [5.95, 9.132, 13.422], [4.529, 12.355, 8.146], [8.532, 0.865, 0.945], [11.153, 7.757, 4.672], [6.398, 6.972, 8.438], [11.242, 6.485, 0.171], [1.99, 4.441, 6.285], [5.496, 6.206, 4.498], [14.379, 10.587, 5.321], [10.484, 7.515, 8.37], [2.145, 1.902, 12.082], [12.112, 12.79, 7.459], [8.854, 5.19, 3.187], [9.121, 11.6, 1.717], [13.403, 0.791, 0.022], [7.637, 14.151, 4.685], [6.57, 9.792, 6.192], [4.073, 1.824, 8.556]], "Te": [[2.032, 7.906, 2.842], [6.422, 9.772, 2.761], [2.872, 5.992, 13.217], [13.754, 10.274, 9.353], [3.057, 9.703, 11.02], [1.315, 14.435, 6.184]]}}, "structure_as_vasp_had_left_it": {"cubic_cell_side_angstrom": 14.427, "positions_angstrom": {"S": [[6.003, 2.668, 2.842], [10.674, 12.435, 10.897], [8.411, 12.887, 7.788], [10.425, 9.924, 13.48], [5.963, 4.305, 14.182], [5.376, 13.741, 2.194], [13.298, 2.811, 10.569], [0.608, 12.73, 12.153], [11.375, 2.563, 2.784], [10.655, 1.188, 9.263], [13.079, 11.647, 0.969]], "Sb": [[11.143, 13.26, 1.314], [9.945, 11.293, 8.817], [12.756, 10.924, 13.059], [9.549, 0.966, 13.032], [8.851, 3.779, 9.662], [7.365, 2.284, 11.63], [10.657, 8.323, 10.963], [0.26, 3.439, 8.513], [0.33, 3.85, 12.205], [12.15, 5.391, 8.35], [2.735, 12.468, 10.58], [10.918, 3.862, 6.208], [9.183, 12.146, 4.302], [8.202, 5.403, 7.202], [9.895, 0.312, 7.043], [8.231, 2.314, 3.877], [0.605, 7.742, 9.55], [10.087, 8.718, 1.162], [13.117, 6.749, 11.591], [13.938, 7.294, 1.615], [14.051, 6.985, 6.89], [4.832, 13.583, 12.344], [5.274, 9.856, 8.543], [1.371, 0.009, 13.726], [3.968, 4.346, 7.984], [2.863, 3.527, 3.796], [14.412, 8.577, 13.475], [4.86, 4.186, 11.929], [6.535, 3.353, 6.063], [5.692, 11.709, 0.561], [2.963, 14.237, 2.624], [4.512, 8.743, 4.945], [6.018, 6.805, 10.999], [3.207, 9.04, 13.776], [13.056, 3.363, 0.233], [8.77, 6.088, 11.482], [1.432, 10.691, 3.151], [6.65, 7.591, 0.96], [1.672, 0.892, 8.907], [11.47, 5.184, 3.672], [12.33, 9.392, 2.898], [1.973, 11.321, 6.943], [12.354, 13.925, 9.765], [13.407, 1.612, 3.71], [7.556, 12.447, 11.933], [6.479, 14.406, 10.107], [4.354, 5.698, 1.211], [12.266, 9.207, 7.033], [7.917, 7.198, 4.789], [3.704, 1.037, 5.101], [9.15, 5.003, 14.176], [5.817, 1.475, 0.698]], "Se": [[11.556, 13.285, 3.879], [0.334, 3.818, 3.135], [3.117, 11.474, 0.491], [7.665, 1.796, 7.829], [2.988, 8.782, 7.325], [10.892, 3.31, 12.951], [7.718, 10.447, 10.278], [3.033, 2.072, 1.285], [2.149, 4.803, 9.892], [3.431, 11.527, 4.623], [12.922, 2.079, 6.239], [5.966, 9.123, 13.406], [4.505, 12.335, 8.186], [8.538, 0.872, 0.953], [11.117, 7.802, 4.658], [6.351, 6.955, 8.435], [11.238, 6.486, 0.164], [2.07, 4.479, 6.295], [5.5, 6.192, 4.505], [14.353, 10.565, 5.293], [10.458, 7.524, 8.364], [2.111, 1.868, 12.061], [12.092, 12.806, 7.45], [8.855, 5.209, 3.191], [9.119, 11.593, 1.711], [13.375, 0.811, 0.045], [7.646, 14.145, 4.687], [6.561, 9.797, 6.201], [4.054, 1.748, 8.563]], "Te": [[2.045, 7.89, 2.831], [6.449, 9.737, 2.77], [2.847, 5.946, 13.246], [13.781, 10.286, 9.306], [3.051, 9.673, 11.009], [1.288, 14.411, 6.16]]}}, "notes_on_the_results": {"why_null": "Values of youngs_modulus_gpa, bulk_modulus_gpa and shear_modulus_gpa that aren't known to be sound are left out."}, "run_times": ["melt and quench on a learned NEP in LAMMPS, and an anneal on PET-MAD-S 1.6, 6 runs (98 to 102 atoms): 738 to 1,256 s each on 4 vCPUs (AMD EPYC, Intel Xeon).", "r²SCAN+rVV10 relaxation in our DFT code, 5 runs (98 to 102 atoms): 285 to 395 s each on 8 vCPUs (AMD EPYC, Intel Xeon).", "r²SCAN optical spectrum and HSE06 levels in our DFT code, 5 runs (98 to 102 atoms): 139 to 150 s each on 16 vCPUs (AMD EPYC)."]}